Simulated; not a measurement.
{"formula": "NaLiMgCl4", "space_group": "Imma", "property": "spin–orbit splittings at the band edges", "method": {"name": "r²SCAN with spin–orbit coupling", "program": "dft", "known_error": "In our tests on 11 semiconductors with no atom heavier than tellurium, r²SCAN's split-off energies were typically 5% under the measured ones (in Carrier and Wei, arXiv:cond-mat/0403409), while its gaps are usually too narrow, and its spin splittings have had only one test against measurement (Sakano et al., arXiv:1205.3005)."}, "notes": ["The bands, and so the gap, were made self-consistent with spin–orbit coupling, with no atom moved.", "The crystal has an inversion, which with time reversal keeps every level twofold, so no band's spins are split.", "Coordinates of k are in the reciprocal axes of the conventional cell.", "The remaining notes are on the crystal's structure and ground state.", "The gap of a halide in r²SCAN is typically 25 to 35% too narrow, by our tests."], "values": {"r²SCAN_gap_without_the_coupling_eV": 5.93, "r²SCAN_gap_with_the_coupling_eV": 5.92, "valence_top_at": "near k = (0, 0, 0.25)", "conduction_bottom_at": "Γ", "valence_spin_splitting_meV": 0, "valence_spin_splitting_coefficient_α_eV_Å": 0, "conduction_spin_splitting_meV": 0, "conduction_spin_splitting_coefficient_α_eV_Å": 0}, "structure": {"cell": {"a": 7.55, "b": 7.548, "c": 10.848}, "sites": [["Na", "4c", 0.25, 0.25, 0.25], ["Li", "4e", 0, 0.25, 0.64], ["Mg", "4a", 0, 0, 0], ["Cl", "8h", 0, 0.0023, 0.7721], ["Cl", "8i", 0.231, 0.25, 0.9971]], "relaxed_in": "r²SCAN", "starting_structure": "a calculated one from the Alexandria database"}, "ground_state": {"method": "r²SCAN", "program": "dft", "energy_above_hull_meV_per_atom": 19, "magnetic_order": "none"}, "notes_on_the_results": {"notes": ["Without the coupling, neither edge is a threefold level that lies clear of the other bands, so no split-off energy is given."]}, "run_times": {"this_property": ["r²SCAN+SOC single point with band energies (14 atoms, 3×3×3 k-mesh, with a search for the band edges over many further k-points): 7 s on 16 vCPUs (Intel Xeon)."]}}